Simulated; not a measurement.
{"formula": "ZnMn4S8", "space_group": "F-43m", "property": "electric field gradients and quadrupole couplings", "method": {"name": "r²SCAN", "program": "dft", "known_error": "In our tests on 74 crystals, none a known magnet or with a U, 83 quadrupole couplings lay typically 10% from the measured ones, but small ones can be far off, and in four salts with nearly degenerate d orbitals Fe's Mössbauer splittings were mostly 1.6 to 3 times too large."}, "notes": ["The gradients are for atoms at rest. Vzz is the tensor's principal value of largest size. A coupling is the size of eQVzz/h, for the isotope's tabulated quadrupole moment Q (Stone, IAEA, INDC(NDS)-0833, 2021). A site's number counts its element's sites in the structure's order.", "The gradients are those of the magnetic state, whose order, uneven filling of the orbitals or slight distortion can give a site a gradient or an asymmetry that the structure's symmetry forbids. Where it makes a site's atoms differ, the largest is given. An NQR line leaves out the hyperfine field of that order, which would split it.", "The remaining notes are on the crystal's structure and ground state.", "Without a U, r²SCAN can turn an insulating sulfide or selenide with moments into a metal, as r²SCAN did GaV₄S₈ in our tests, though most such metals had no gap in HSE06 either.", "r²SCAN can give a metal moments that are too large, or that the real one lacks, and can choose the wrong order."], "caution": "Some of these results are doubtful; see the notes after them.", "structure": {"cell": {"a": 9.895}, "sites": [["Zn", "4a", 0, 0, 0], ["Mn", "16e", 0.381, 0.381, 0.381], ["S", "16e", 0.1348, 0.1348, 0.1348], ["S", "16e", 0.619, 0.619, 0.619]], "relaxed_in": "r²SCAN", "starting_structure": "a calculated one from the Alexandria database"}, "values": {"sites": {"Zn": {"Vzz_1e21_V_per_m2": 0.0}, "Mn": {"Vzz_1e21_V_per_m2": -0.16, "asymmetry": 0.0, "Vzz_axis": "along ⟨111⟩", "isotope": "55Mn", "quadrupole_coupling_size_MHz": 1.3, "highest_NQR_line_MHz": 0.389}, "S1": {"Vzz_1e21_V_per_m2": -0.14, "asymmetry": 0.0, "isotope": "33S", "quadrupole_coupling_size_MHz": 0.241, "highest_NQR_line_MHz": 0.12}, "S2": {"Vzz_1e21_V_per_m2": 1.14, "asymmetry": 0.0, "isotope": "33S", "quadrupole_coupling_size_MHz": 1.91, "highest_NQR_line_MHz": 0.955}}}, "ground_state": {"method": "r²SCAN", "program": "dft", "energy_above_hull_meV_per_atom": 32, "magnetic_order": "ferromagnetic"}, "notes_on_the_results": {"notes": ["Among the atoms of Mn, Vzz lies along 4 different directions.", "By Löwdin's projections, Mn's d orbitals hold 5.34 electrons, and dxy + dx²−y² − (dxz + dyz)/2 − dz² is −0.01, with z along the axis of Vzz. These counts move charge from anions to cations, so they compare only between sites with like neighbours, and to about 0.03 electron. A positive imbalance makes Vzz more positive, but uneven p orbitals, which aren't counted, often outweigh it.", "At S1 and S2, a coarser mesh of k-points may change the gradient by up to a quarter, or by 0.04 × 10²¹ V/m² where it is small.", "The remaining notes are on the crystal's structure and ground state.", "Learned potentials relaxed some other structures of this formula and put them higher, and DFT didn't calculate them, so one may still be lower."]}, "run_times": {"this_property": ["r²SCAN single point with electric field gradients (13 atoms, 9×9×9 k-mesh, spin-polarised): 28 s on 16 vCPUs (AMD EPYC).", "r²SCAN single point with electric field gradients (13 atoms, 7×7×7 k-mesh, spin-polarised): 65 s on 4 vCPUs (AMD EPYC).", "r²SCAN single point (13 atoms, 432 k-points, spin-polarised): 63 s on 4 vCPUs (AMD EPYC).", "Together these used 16 vCPU-minutes."]}}